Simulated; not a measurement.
{"formula": "Nb2CoSi2", "space_group": "C2/m", "property": "magnetic ground state among collinear orders", "method": {"name": "r²SCAN", "program": "dft", "known_error": "On metals of V to Ni other than oxides and halides in our tests, it told rightly whether a magnet has a net moment or is an antiferromagnet in 82 of 96, made strong magnets' net moments 14% too large on average, and gave moments to 13 of 22 that have no magnetic order. Its competing phases and elements may have used any of our builds. Put on one zero, their energies agreed within 0.13 meV per atom in nine of ten, but about one magnetic run in fifty ended in another state."}, "notes": ["The moments are spins alone, and a site's is that within a sphere whose radius is about 0.4 of its atom's shortest bond.", "A label such as Nb1 counts that element's sites, in the structure's order.", "r²SCAN puts the magnetic metals Cr, Fe and Co too low in energy beside many of their compounds, so one that has been made can seem unstable, most of all where that element is among its competing phases.", "Plain r²SCAN's moments in the antiferromagnetic metals that we tested were about right where the measured ones are large, but 1 to 2 μB too high where those are about 2 μB or less. Plain r²SCAN also gives moments, small or large, to many metals that have no magnetic order."], "caution": "Some of these results are doubtful; see the notes after them.", "structure": {"cell": {"a": 9.655, "b": 3.677, "c": 9.101, "beta": 118.85}, "sites": [["Nb", "4i", 0.0141, 0, 0.1786], ["Nb", "4i", 0.1913, 0, 0.6035], ["Co", "4i", 0.285, 0, 0.1324], ["Si", "4i", 0.357, 0, 0.932], ["Si", "4i", 0.4828, 0, 0.6197]], "relaxed_in": "r²SCAN", "starting_structure": "a calculated one from the Open Quantum Materials Database"}, "values": {"magnetic_order": "antiferromagnetic", "kind_of_order_is_decided_in_this_method": true, "net_moment_μB_per_formula_unit": 0.0, "site_moments_μB": {"Nb1": [0.04, -0.04], "Co": [0.71, -0.71]}, "list_of_orders": [{"order": "the ground state's order (spins opposed in none of the Co–Co pairs at 2.83 Å, all at 4.80 Å, none at 5.93 Å and all at 5.95 Å)", "energy_meV_per_magnetic_atom": -15.7}, {"order": "spins opposed in none of the Co–Co pairs at 2.83 Å, all at 4.80 Å, none at 5.93 Å and none at 5.95 Å", "energy_meV_per_magnetic_atom": -11.1}, {"order": "spins opposed in none of the Co–Co pairs at 2.83 Å, none at 4.80 Å, none at 5.93 Å and all at 5.95 Å", "energy_meV_per_magnetic_atom": -1.6}, {"order": "parallel spins", "energy_meV_per_magnetic_atom": 0}]}, "ground_state": {"method": "r²SCAN", "program": "dft", "energy_above_hull_meV_per_atom": 19}, "notes_on_the_results": {"notes": ["By their coarse meshes of k-points, the list's energies can be several meV off.", "The crystal lies 19 meV per atom above another structure of this formula, one built by analogy with a form of Nb₂CoB₂, in space group Immm.", "Spins are parallel out to 3.68 Å, and opposed in all of the Co–Co pairs at 4.83 Å and in all at 5.17 Å. The spins form alternating (100) layers, 4.2 Å apart.", "This is the lowest state found from 13 collinear starts. The list's distances and energies, per Co, are from rougher runs with fewer k-points, on the structure relaxed from parallel spins. With the two compared states relaxed and with the full k-points, this state lies 15.5 meV per Co below parallel spins. The list leaves out further states, from +11.3 up."]}}